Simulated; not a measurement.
{"formula": "BaSrMgF6", "space_group": "P-31c", "property": "elastic stiffness", "method": {"name": "r²SCAN, from the stresses under strains of about 1% with the atoms relaxed, at 0 K", "program": "dft", "known_error": "In our tests of r²SCAN on semiconductors and insulators without moments, the bulk modulus was typically 6% from the measured one (167 crystals), and the shear modulus 4%, mostly too high (57)."}, "notes": ["The constants are the independent ones, in Voigt's notation, with x along a and y in the plane of a and b.", "The first three moduli are a polycrystal's, as Hill's means of Reuss's and Voigt's bounds, and they give the sound speeds and the Debye temperature. The hydrostatic bulk modulus is a single crystal's, in the limit of zero pressure. The minimum conductivity is Cahill's estimate of what vibrations alone would carry in the same solid fully disordered, at high temperature, and isn't the crystal's.", "An elastically stable crystal can still have unstable vibrations.", "The remaining notes are on the crystal's structure and ground state.", "The gap of a halide in r²SCAN is typically 25 to 35% too narrow, by our tests."], "structure": {"cell": {"a": 5.895, "c": 10.508}, "sites": [["Ba", "2b", 0, 0, 0], ["Sr", "2c", "1/3", "2/3", 0.25], ["Mg", "2d", "2/3", "1/3", 0.25], ["F", "12i", 0.0504, 0.3857, 0.6436]], "relaxed_in": "r²SCAN", "starting_structure": "a calculated one from the Alexandria database"}, "values": {"bulk_modulus_GPa": 52.6, "shear_modulus_GPa": 20.5, "young_modulus_GPa": 54.5, "poisson_ratio": 0.33, "elastically_stable": true, "elastic_constants_GPa": {"C11": 95.4, "C12": 54.0, "C13": 43.4, "C33": 48.0, "C44": 31.6, "C15": 8.6}, "density_g_per_cm3": 3.81, "hydrostatic_bulk_modulus_GPa": 47.4, "bulk_modulus_bounds_GPa": [47.4, 57.8], "shear_modulus_bounds_GPa": [17.7, 23.3], "universal_anisotropy_index": 1.8, "bulk_over_shear_modulus": 2.57, "young_moduli_along_x_y_z_GPa": [48.4, 48.4, 22.8], "linear_compressibilities_along_x_y_z_per_TPa": [1.35, 1.35, 18.4], "longitudinal_sound_speed_km_per_s": 4.58, "transverse_sound_speed_km_per_s": 2.32, "mean_sound_speed_km_per_s": 2.6, "debye_temperature_K": 298, "minimum_lattice_thermal_conductivity_W_per_m_K": 0.76}, "ground_state": {"method": "r²SCAN", "program": "dft", "energy_above_hull_meV_per_atom": 112, "magnetic_order": "none"}, "run_times": {"this_property": ["r²SCAN relaxation in a fixed cell for the elastic constants, 5 runs (18 atoms, 75 k-points): from 7 s (1 step) to 14 s (4 steps) on 16 vCPUs (AMD EPYC), summing to 57 s."]}}